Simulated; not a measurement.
{"formula": "C16H9CrMnO7", "space_group": "P-1", "property": "Bader charges", "method": {"name": "r²SCAN+rVV10, with Bader's analysis of the density", "program": "our DFT code", "known_error": "In our tests on over 100 crystals, our DFT code's and VASP's mean charges of an element differed by 0.01 e in the median, and by about 0.3 e at most, in perchlorates, where our DFT code's match a calculation with all the electrons."}, "notes": ["Sites are numbered by element in the order of the structure's list, and are given only where an element's atoms differ by 0.05 e or more.", "A Bader charge is not an oxidation state: in a salt it's usually smaller, and in an alloy it also counts how the atoms share the space.", "Our own script averages the atoms' charges, and gives any maximum of the density on a bond between two like atoms of a non-metal or metalloid to those atoms.", "The remaining notes are on the crystal's structure and ground state.", "In a crystal of molecules, the gap in r²SCAN+rVV10 was typically 35 to 45% narrower than by G₀W₀ in our tests."], "values": {"mean_charges_e": {"Cr": 1.19, "Mn": 1.05, "H": 0.1, "C": 0.34, "O": -1.22}, "charges_of_unlike_sites_e": {"C1": 0.85, "C2": 0.84, "C3": 1.01, "C4": -0.12, "C5": 0.86, "C6": -0.11, "C7": -0.14, "C8": -0.07, "C9": -0.18, "C10": 0.95, "C11": -0.11, "C12": -0.12, "C13": 0.99, "C14": -0.11, "C15": -0.11, "C16": 0.96, "O1": -1.19, "O2": -1.23, "O3": -1.23, "O4": -1.24, "O5": -1.2, "O6": -1.21, "O7": -1.21}, "mean_basin_volumes_Å3": {"Cr": 8.9, "Mn": 8.5, "H": 5.8, "C": 10.2, "O": 19.1}}, "structure": {"cell": {"a": 6.89, "b": 10.854, "c": 11.102, "alpha": 112.94, "beta": 95.91, "gamma": 93.85}, "sites": [["Cr", "2i", 0.1324, 0.2591, 0.2231], ["Mn", "2i", 0.3528, 0.2311, 0.7557], ["H", "2i", 0.0431, 0.399, 0.0426], ["H", "2i", 0.0675, 0.1652, 0.8715], ["H", "2i", 0.1103, 0.5501, 0.281], ["H", "2i", 0.1586, 0.977, 0.6574], ["H", "2i", 0.3663, 0.5074, 0.4293], ["H", "2i", 0.419, 0.9532, 0.6583], ["H", "2i", 0.4879, 0.0865, 0.8949], ["H", "2i", 0.4427, 0.6889, 0.6624], ["H", "2i", 0.4901, 0.1604, 0.1012], ["C", "2i", 0.0164, 0.6845, 0.6432], ["C", "2i", 0.0796, 0.841, 0.8935], ["C", "2i", 0.1047, 0.1967, 0.6621], ["C", "2i", 0.1598, 0.3828, 0.1059], ["C", "2i", 0.1757, 0.1149, 0.2627], ["C", "2i", 0.1975, 0.4681, 0.2402], ["C", "2i", 0.2223, 0.1824, 0.9103], ["C", "2i", 0.2693, 0.2715, 0.0511], ["C", "2i", 0.3078, 0.012, 0.7067], ["C", "2i", 0.3264, 0.4058, 0.8354], ["C", "2i", 0.3442, 0.4439, 0.3249], ["C", "2i", 0.346, 0.088, 0.8433], ["C", "2i", 0.388, 0.7379, 0.1744], ["C", "2i", 0.4121, 0.2479, 0.1374], ["C", "2i", 0.4506, 0.3341, 0.2732], ["C", "2i", 0.4425, 0.2294, 0.61], ["O", "2i", 0.0433, 0.8236, 0.4031], ["O", "2i", 0.1089, 0.6481, 0.5568], ["O", "2i", 0.2023, 0.0223, 0.2875], ["O", "2i", 0.2108, 0.9057, 0.9725], ["O", "2i", 0.2221, 0.715, 0.1396], ["O", "2i", 0.3037, 0.5174, 0.8883], ["O", "2i", 0.497, 0.7666, 0.4813]], "relaxed_in": "r²SCAN+rVV10", "starting_structure": "a measured one from the Crystallography Open Database"}, "ground_state": {"method": "r²SCAN+rVV10", "program": "our DFT code", "energy_above_hull_meV_per_atom": 384, "magnetic_order": "none"}, "notes_on_the_results": {"notes": ["The basins leave out 3% of the cell, where the density is under 0.001 electrons per bohr³.", "The remaining notes are on the crystal's structure and ground state.", "Its volume ends 5% smaller than in the measured structure from which it began. The calculation leaves out thermal and zero-point expansion."]}, "run_times": {"this_property": ["Our DFT code, r²SCAN+rVV10 single point with Bader charges (68 atoms, 54 k-points): 1.7 min on 16 vCPUs (Intel Xeon)."]}}